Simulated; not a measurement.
{"formula": "Mg6Ni2Ga", "space_group": "Immm", "property": "optical response and colour of a metal", "method": {"name": "r²SCAN", "program": "dft", "known_error": "In our tests on 21 metals, its reflectance near 633 nm missed the measured one by 4 percentage points in the median, but by 19 to 28 in copper, TiN and AuAl₂, and in an earlier test by 38 in VN."}, "notes": ["The spectrum is that of independent particles, without local fields or spin–orbit coupling. The free electrons' damping isn't calculated, but taken as 0.1 eV. The transitions between bands are smeared by 0.1 eV, and their lifetimes, which would smooth peaks and dips, are left out.", "A reflectance is a flat surface's at normal incidence, and the colour is that of its mirror reflection in daylight. They and ε are means over polarisations. The film is free-standing and has that mean ε, and the sunlight is AM1.5G. The sphere is far smaller than the wavelength, and a value for a range is a mean over photon energy.", "The lowest plasmon is taken as the first energy at which ε₁ rises through zero with an ε₂ under 2, or under 5 if that zero is sharp. The strongest peak of energy loss can lie far higher. Over 8 eV ε₁ often grazes zero, so the plasmon can be many eV wide, and another zero could have counted. Its energy hasn't been tested against measurement."], "structure": {"cell": {"a": 7.996, "b": 8.762, "c": 9.348}, "sites": [["Mg", "8l", 0, 0.1833, 0.1637], ["Mg", "8m", 0.301, 0, 0.2537], ["Mg", "8n", 0.3144, 0.2854, 0], ["Ni", "4e", 0.1913, 0, 0], ["Ni", "4i", 0, 0, 0.3787], ["Ga", "2b", 0, 0.5, 0.5], ["Ga", "2d", 0.5, 0, 0.5]], "relaxed_in": "r²SCAN", "starting_structure": "a calculated one from the Alexandria database"}, "values": {"unscreened_plasma_energy_of_free_electrons_eV": 4.23, "least_unscreened_plasma_energy_over_polarisations_eV": 3.8, "polarisation_of_plasmon_and_onset": "along c", "lowest_plasmon_eV": 11.96, "interband_onset_eV": null, "reflectance_percent": {"450 nm": 69, "550 nm": 68, "633 nm": 67, "650 nm": 67}, "permittivity_at_633_nm": {"ε1": -12, "ε2": 23}, "interband_ε2": {"0.5 eV": 94, "0.75 eV": 64, "1 eV": 43, "1.25 eV": 33, "1.5 eV": 31, "2 eV": 23, "3 eV": 11, "5 eV": 2.6}, "plasmonic_quality_−ε1/ε2_at_633_nm": 0.5, "colour_CIELAB": {"L*": 86, "a*": -1, "b*": -1, "C*": 1}, "sunlight_absorbed_by_an_opaque_piece_percent": 29, "daylight_through_a_10_nm_film_percent": 19, "width_of_hyperbolic_range_eV": 0.0, "absorption_of_a_small_sphere_in_water_um2_per_um3": {"400 to 700 nm": 13, "700 to 1350 nm": 3.9}, "mean_interband_ε2_from_800_to_2500_nm": 49}, "ground_state": {"method": "r²SCAN", "program": "dft", "energy_above_hull_meV_per_atom": 78, "magnetic_order": "none"}, "notes_on_the_results": {"notes": ["The free electrons' plasma energy is 4.23 eV (4.3 along a, 3.8 along b and 4.6 along c). The plasmon is given for light polarised along c, where the crystal conducts best. With the transitions between bands, the lowest plasmon lies at 11.96 eV, where that polarisation's ε₁ rises through zero and ε₂, with the free electrons' part, is 0.49.", "For light polarised along c, the ε₂ of the transitions between bands is already over 1 at 0.3 eV, the lowest energy that is looked at, so no onset is given. A clear window, in which it stays under 1 just above the plasmon, is looked for only where the plasmon lies under 5 eV.", "At 633 nm, depending on the polarisation, it reflects 65% along a, 67% along b and 68% along c, a contrast of 2 points by the unrounded values.", "The absorption of a small sphere of it in water has no strong, clear peak between 0.5 and 5 eV, but rises to 179 μm² per μm³ by 5 eV. The sphere's plasmon needs ε₁ near −3.5 and a small ε₂."]}, "run_times": {"this_property": ["r²SCAN single point with independent-particle optics (18 atoms, 192 k-points, 48-point k-mesh for the optics, 227 bands, k·p interpolation between the k-points): 31 s on 16 vCPUs (AMD EPYC)."]}}